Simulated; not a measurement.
{"formula": "BiSeI", "space_group": "Pnma", "property": "electric field gradients and quadrupole couplings", "method": {"name": "r²SCAN+rVV10", "program": "dft", "known_error": "In our tests on 74 crystals, 83 quadrupole couplings of various elements lay typically 10% from the measured ones, and within 25% four times in five, though small ones can be far off."}, "notes": ["The gradients are for atoms at rest. Vzz is the tensor's principal value of largest size. A coupling is the size of eQVzz/h, for the isotope's tabulated quadrupole moment Q (Stone, IAEA, INDC(NDS)-0833, 2021, and for Bi arXiv:2503.19488). The gradients are calculated with harder PAW data than usual, which can change the gradients at elements other than Bi by about a tenth.", "Spin–orbit coupling is left out, which can move the gradients at and beside Bi and I. In our tests it moved some heavy elements' by next to nothing, and Bi's in Bi₂Se₃ by over half.", "The remaining notes are on the crystal's structure and ground state.", "Without spin–orbit coupling, the gap in r²SCAN+rVV10 of a compound of Pb, Bi or Po can be far wider than the real one, as it is in PbTe and Bi₂Te₃.", "With spin–orbit coupling a gap in r²SCAN+rVV10 is usually too narrow, so it needn't be nearer the real one than the gap without."], "caution": "Some of these results are doubtful; see the notes after them.", "values": {"sites": {"Bi": {"Vzz_1e21_V_per_m2": -30.4, "asymmetry": 0.18, "Vzz_axis": "at 16° to its shortest bond (to Se)", "isotope": "209Bi", "quadrupole_coupling_size_MHz": 310, "highest_NQR_line_MHz": 51.6}, "Se": {"Vzz_1e21_V_per_m2": 10.5, "asymmetry": 0.9}, "I": {"Vzz_1e21_V_per_m2": -26.3, "asymmetry": 0.62, "isotope": "127I", "quadrupole_coupling_size_MHz": 438, "highest_NQR_line_MHz": 123}}}, "structure": {"cell": {"a": 8.795, "b": 4.226, "c": 10.663}, "sites": [["Bi", "4c", 0.1256, 0.25, 0.1285], ["Se", "4c", 0.3313, 0.25, 0.4511], ["I", "4c", 0.0152, 0.25, 0.6735]], "relaxed_in": "r²SCAN+rVV10", "starting_structure": "a measured one from the Crystallography Open Database"}, "ground_state": {"method": "r²SCAN+rVV10", "program": "dft", "energy_above_hull_meV_per_atom": 0, "magnetic_order": "none"}, "notes_on_the_results": {"notes": ["By Löwdin's projections, Bi's p orbital along the axis of Vzz holds 0.84 electrons, and the two across it 0.76 each on average. These counts move charge from anions to cations, so they compare only between sites with like neighbours, and to about 0.03 electron. In our tests an imbalance of under 0.2 electron followed the gradient poorly.", "Where the asymmetry is near 1, Vzz's sign and axis say little."]}, "run_times": {"this_property": ["r²SCAN+rVV10 single point with electric field gradients (12 atoms, 108 k-points, 800 eV cutoff): 1.7 min on 4 vCPUs (AMD EPYC).", "r²SCAN+rVV10 single point (12 atoms, 108 k-points): 46 s on 4 vCPUs (AMD EPYC).", "Together these used 9.7 vCPU-minutes."]}}